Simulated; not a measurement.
{"formula": "La3Pt4Ga2", "space_group": "C2/m", "property": "surface energy and work function", "of": {"face": "(0 0 1)", "termination": "Pt, with Ga at 0.67 Å beneath it as cut"}, "method": {"name": "r²SCAN on a slab", "program": "dft", "known_error": "In our r²SCAN tests, work functions were 0.2 eV too low on average and up to 0.7 (37 faces of 16 crystals), and five elements' mean surface energies within 21% of measurement; compounds' are untested."}, "notes": ["The surface stress is rough: in our test on one face of a metal, it went from 0.8 to 1.9 N/m with the mesh and the thickness.", "The slab is bare and stoichiometric. A learned potential (PET-OMat) chose its cut and starting positions, from which r²SCAN relaxed it. A reconstruction may have been missed, and no other thickness was tried.", "The values leave out spin–orbit coupling."], "caution": "The crystal's structure or ground state is in some doubt; see the notes after the results.", "values": {"surface_energy_J_per_m2": 0.89, "work_function_eV": 3.15, "tensile_surface_stress_averaged_over_directions_N_per_m": -0.7, "outer_atoms_move_out_from_slab_middle_A": {"Pt": -0.72}}, "structure": {"cell": {"a": 11.215, "b": 4.348, "c": 8.933, "beta": 113.69}, "sites": [["La", "2a", 0, 0, 0], ["La", "4i", 0.3644, 0, 0.3052], ["Pt", "4i", 0.0926, 0, 0.416], ["Pt", "4i", 0.2894, 0, 0.9253], ["Ga", "4i", 0.3352, 0, 0.6653]], "relaxed_in": "r²SCAN", "starting_structure": "a calculated one from the Alexandria database", "slab": {"atoms": 18, "thickness_A": 16.4, "surface_cell": {"a": 4.35, "b": 6.01, "gamma": 111.2}}}, "ground_state": {"method": "r²SCAN", "program": "dft", "energy_above_hull_meV_per_atom": 18, "magnetic_order": "none"}, "notes_on_the_results": {"notes": ["The cut breaks 16.4 La–Pt (3.19 Å), 8.2 La–Ga (3.36 Å), 8.2 Pt–Ga (2.74 Å), 4.1 La–La (3.59 Å) and 4.1 Pt–Pt (3.01 Å) bonds per nm², for the two new faces together.", "The remaining notes are on the crystal's structure and ground state.", "Learned potentials relaxed some other structures of this formula and put them higher, and DFT didn't calculate them, so one may still be lower."]}, "run_times": {"this_property": ["The learned potential PET-OMat, first guess at the structure, which DFT may not use (9 atoms): 9 s on 4 vCPUs (AMD EPYC).", "The learned potential PET-OMat, screening and relaxations of candidate slabs, 3 runs (at most 112 atoms): from 38 s (1 face) to 4.8 min (15 faces) on 16 vCPUs (AMD EPYC), summing to 6.8 min.", "r²SCAN relaxation in a fixed cell, 3 runs (cell with vacuum): from 18 s (18 atoms, 81 k-points, 5 steps) to 2.0 min (45 atoms, 20 k-points, 7 steps) on 16 vCPUs, summing to 3.8 min.", "r²SCAN single point, 6 runs: from 35 s (45 atoms, 35 k-points, cell with vacuum) to 87 s (27 atoms, 91 k-points, cell with vacuum) on 16 vCPUs, summing to 5.1 min.", "Together these used 4.2 vCPU-hours.", "These runs were for 3 cuts of its faces together."]}}